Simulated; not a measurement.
{"film": "amorphous In–Ga oxide (In:Ga = 1:2)", "defect": "one added H", "series": "Added H atoms in amorphous In–Ga oxide (In:Ga = 1:2), from site to site", "method": "Plane-wave PAW DFT in our DFT code, at the one k-point (¼, ¼, ¼) and at the film's own fixed lattice. r²SCAN found the structures, with the middle of a smooth cutoff at 330 eV in the searches and then at 540 eV. HSE06, DD-PBE0 and HISS are single points at those structures, at 510 eV. DD-PBE0 has 1/ε∞ = 0.284 of exact exchange, by the film's calculated ε∞, and HISS is a double range-separated hybrid. An even number of electrons was relaxed without spin, and then tested for a lower magnetic state in r²SCAN, but in the hybrids only at saddles with a narrow gap. \"HSE06, relaxed\" is no single point, but has each structure converged again in HSE06. At each charge DFT relaxed starting structures about the site, and for a full shell that stayed there a learned potential proposed more. The lowest form at the site was taken, which needn't be the lowest in the cell. Where hops were searched, it then settled, step by step, into any lower minimum that it reaches with its electrons kept, either over less than 0.2 eV or, if that minimum is no hop away, by a way no higher than its lowest hop. Values are for the settled form unless they say otherwise. H was searched throughout one sphere, of radius 3.5 Å about an O, so its forms lie at different places. At +1 it's a hydroxyl. At −1 it was searched as H⁻ on metal, and separately as a hydroxyl beside two electrons that metals trap within 4.2 Å of the H, and a level takes the lower of those in each method unless it says otherwise. That second search mostly began by drawing two metals together as the O between them made way. It had no learned potential, hops or settling, so how fast its form arises is unknown, and charge 0 wasn't started from it. A formation energy has the Fermi level at the conduction edge, counts O from ½O₂ and H from ½H₂ at rest, and has Kumagai and Oba's correction for a charge's images. A level (q/q′) is the Fermi level at which those charges tie. Levels are counted from the same method's conduction edge in the perfect cell, with its atoms at rest, so a negative one is in the gap and a positive one in the band. That edge is at Γ, from a 2×2×2 mesh. Electrons that spread over more than a quarter of the atoms are the band's, and give no value. Atoms' shares and charges, lengths and harmonic wavenumbers are r²SCAN's. A free energy adds the ideal gas and three modes for each atom that comes or goes, and no other change in the film's vibrations or edges. To see whether the glass itself had relaxed, each full shell's form was undone, with any missing O put back in the best of up to 25 holes. A form one hop away wasn't, and may include such a gain. It's the end of one of the lowest few hops, and others may end lower. In, Ga and Zn count as bonded to O within 2.65, 2.35 and 2.5 Å, and to H within 2.45, 2.2 and 2.25. A bond to O is broken or made if it passes that by 0.15 Å on both sides. Coordinates are in Å from the O, the vacant site, the H or the middle of two H.", "film's_making": "The film is modelled by 8 cubic, periodic and stoichiometric cells of 180 atoms, with no surface and no hydrogen of their own. A learned potential cooled each from a melt, at 10 K/ps from 1,900 to 700 K, at no pressure. r²SCAN relaxed the cells to zero pressure, though a cube keeps a shear stress of about 1 GPa, and aged them: it put a vacancy (neutral, and +2) or a proton at each O, or a hydride beside each metal atom, relaxed, undid that and relaxed again, and kept any form that was over 0.04 eV lower with no O–O or metal–metal bond. A wider search can still find lower ones. A sputtered or ALD film isn't made so, and its structure may differ.", "known_errors": "At 34 sites r²SCAN's search was repeated with twice the effort and another seed. Of their 60 forms, 49 kept their energy within 0.05 eV. Seven came out lower, by up to 0.4 eV (about 30% of r²SCAN's gap), and four higher, by up to 0.75. Forms in five compositions were relaxed again in cells eight times as large, in r²SCAN at the lower cutoff and with no new search. Some bare vacancies then gave their electrons to the band, and fell by 0.4 to 1.5 eV (30% of r²SCAN's gap or more), so the small cell can hold forms that a film wouldn't. They were all three neutral ones whose filled level lay within 0.3 eV of the conduction edge, three of 13 from there to 0.7, and seven of nine at +1 within 0.6, but none of 13 deeper forms. With electrons kept at the defect, 39 levels moved by 0.05 eV (root mean square; 4% of that gap), and 81 formation energies by 0.06, but 20 others, in which more than five atoms move over 0.5 Å, by 0.18 (15%). At the same structures, 16 r²SCAN levels differed in VASP by 0.04 eV, and 40 formation energies by 0.07 (root mean squares; 3 and 5% of the gap). From each method's conduction edge, 29 levels lay on average 0.57 eV higher in r²SCAN than in the RPA with G₀W₀'s edge, and 0.40 higher in HSE06 (19 and 14% of G₀W₀'s gap). DD-PBE0's and HISS's differed from the RPA's by 2 and 5% of it (root mean squares), though their gaps are 17% wider. Those tests were made before the hydroxyl was searched at −1. With about twice the starts its energy stayed within 0.05 eV at 17 of 24 sites, fell at six, by up to 0.3 eV (about 25% of r²SCAN's gap), and rose at one, by 0.4. A site then also starts from the whole cell's other minima, which lowered about one in eight, by a median of 0.3 eV and up to 1.2. Others may be missed by as much. In cells eight times as large, 20 forms with two electrons trapped beside one H were relaxed again too. Five of the nine whose filled level lay over r²SCAN's conduction edge or within 0.3 eV of it gave them to the band, but none of 11 deeper ones. With their electrons kept, their levels moved by 0.05 eV (root mean square; 3% of r²SCAN's gap). With the hydroxyl, 13 r²SCAN levels differed in VASP by 0.02 eV (2% of the gap), and 11 lay on average 0.57 eV over the RPA's, HSE06's 0.36 over, DD-PBE0's 0.04 under and HISS's 0.06 over (19, 12, 1 and 2% of G₀W₀'s gap). The correction for images puts its whole charge at the H, which by a model of two point charges lowers its level by about 0.02 eV.", "lab_check": "We found no measured thermodynamic level or formation energy of this defect in an amorphous film, so those and their trends with composition are unchecked. r²SCAN and HSE06 make H a shallow donor in crystalline ZnO, In₂O₃ and β-Ga₂O₃, as H or muonium is observed to be, while DD-PBE0 and HISS put its (+1/−1) level 0.3 eV under β-Ga₂O₃'s conduction edge. In dense amorphous InGaZnO₄ each method makes the lowest H⁺ stabler than the lowest H⁻ up to the conduction edge, in all eight cells, and in HSE06 no neutral atom was stable at any of 58 sites, as measured carriers and muons imply. A hydroxyl beside two trapped electrons, which was searched after that check, is stabler than the cell's lowest H⁺ at the edge in one of them in DD-PBE0 and HISS, and in none in r²SCAN or HSE06. With no bar set, H⁻'s filled level there (at the 50 or so sites where it stood out from the valence band) was on average 27% shallower in HSE06 than a measured state that grows with H but may be OH's, and 3 to 6% deeper in HISS and DD-PBE0. Five of hydrogen's harmonic wavenumbers in crystalline ZnO and In₂O₃ were 5.3% from measured ones in r²SCAN (root mean square, with the stretches' anharmonicity taken out), which just misses our bar of 5%. HSE06's gap of amorphous InGaZnO₄ is 21% under measured ones, and DD-PBE0's and HISS's are 8 to 9% over.", "cell": {"atoms": "In24 Ga48 O108", "side_Å": 12.97, "film's_density_g/cm³": 5.82}, "site": "cell 3, site 99, an O that was chosen at random, apart from its cell's others", "cell's_gap_eV": {"r²SCAN": 1.88, "HSE06": 2.96, "DD-PBE0": 3.99, "HISS": 3.95, "HSE06, relaxed": 3.03}, "calculated_static_permittivity_in_the_correction": 12.8, "charges": [{"charge": "+1", "starting_structures": "58, of which 12 went to another place or bonding", "hydrogen_is": "a hydroxyl", "hydrogen": [{"nearest_O_Å": 0.971, "next_O_Å": 2.37, "between_those_O_Å": 3.12, "nearest_O's_metals": "Ga at 1.96 Å (5 O), In at 2.23 Å (6 O)", "Bader_charge_e": 0.59}], "from_the_chosen_site_Å": 2.97, "film's_change": {"furthest_move": "Ga by 0.76 Å", "move_over_0.5_Å": "1 Ga", "bonds_broken": "1 Ga–O", "bonds_made": "1 Ga–O"}, "atoms_within_3.5_Å_xyz": "H 0.00 0.00 0.00; O 0.04 0.96 -0.14; O -0.52 -1.83 -1.41; Ga 1.27 1.50 -1.57; O 0.60 -1.82 1.77; O -0.90 0.48 2.44; Ga 0.90 -0.16 2.53; Ga -1.01 -0.39 -2.47; In -1.47 1.96 1.16; O 0.61 0.40 -2.92; O 2.77 1.06 -0.56; O -2.13 1.04 -2.02; O 2.47 -1.92 -0.49; Ga 1.17 -2.59 -1.74; O -3.36 0.76 0.52", "H's_wavenumbers_cm⁻¹": [3646, 968, 623], "formation_energy_eV": {"r²SCAN": -0.62, "HSE06": -0.43, "DD-PBE0": 0.0, "HISS": -0.04, "HSE06, relaxed": -0.4}, "of_which_the_images'_correction_in_r²SCAN_eV": 0.11, "to_add_for_a_free_energy_eV": {"for its H, against 0.05 bar of H₂": {"100 °C": 0.44, "250 °C": 0.56}}}, {"charge": "0", "searched_without": "any start from the hydroxyl beside trapped electrons, which with one electron may be a form too, and the lowest", "starting_structures": "2, of which 1 gave electrons to the conduction band", "hydrogen_is": "H on metal", "hydrogen": [{"nearest_O_Å": 2.281, "its_metals": "Ga at 2.11 Å (4 O)", "Bader_charge_e": -0.05}], "from_the_chosen_site_Å": 2.18, "film's_change": {"furthest_move": "O by 0.11 Å"}, "formation_energy_eV": {"r²SCAN": 2.38, "HSE06": 2.55, "DD-PBE0": 2.56, "HISS": 2.61, "HSE06, relaxed": 2.54}}, {"charge": "−1", "searched_as": "H⁻ on metal", "starting_structures": "45, of which 8 went to another place or bonding and 10 gave electrons to the conduction band", "hydrogen_is": "H on metal", "hydrogen": [{"nearest_O_Å": 2.439, "its_metals": "Ga at 1.63 Å (4 O), Ga at 1.95 Å (5 O)", "Bader_charge_e": -0.47}], "from_the_chosen_site_Å": 2.11, "film's_change": {"furthest_move": "O by 0.43 Å"}, "atoms_within_3.5_Å_xyz": "H 0.00 0.00 0.00; Ga -0.22 0.69 1.46; Ga 0.09 -1.85 -0.61; O -2.00 -0.18 1.39; O 1.88 0.96 1.23; O -0.80 -1.06 -2.05; O 1.93 -1.26 -0.90; O 0.05 -2.16 1.28; O -0.49 2.50 1.08; O 0.98 1.62 -2.11; Ga 2.79 -0.51 0.55; Ga 0.10 0.27 -2.99; In -0.17 2.90 -0.95; In -3.15 0.30 -0.27; Ga -1.77 -1.99 1.72; O -2.05 1.98 -1.42; O -2.06 -2.45 -0.27; O 0.23 0.48 3.31", "H's_wavenumbers_cm⁻¹": [1676, 955, 813], "highest_filled_Kohn–Sham_level_with_over_8%_on_H,_where_near_or_over_the_valence_edge_eV": {"r²SCAN": -1.28, "HSE06": -2.18, "DD-PBE0": -3.18, "HISS": -3.03, "HSE06, relaxed": -2.18}, "formation_energy_eV": {"r²SCAN": 1.54, "HSE06": 1.41, "DD-PBE0": 0.97, "HISS": 1.05, "HSE06, relaxed": 1.37}, "of_which_the_images'_correction_in_r²SCAN_eV": 0.11, "to_add_for_a_free_energy_eV": {"for its H, against 0.05 bar of H₂": {"100 °C": 0.33, "250 °C": 0.45}}}, {"charge": "−1", "searched_as": "a hydroxyl beside two trapped electrons", "starting_structures": "97, of which 30 gave electrons to the conduction band, 12 went to another place or bonding and 4 trapped their charge elsewhere in the film", "hydrogen_is": "a hydroxyl", "hydrogen": [{"nearest_O_Å": 0.973, "next_O_Å": 2.42, "between_those_O_Å": 3.15, "nearest_O's_metals": "Ga at 2.01 Å (5 O), In at 2.20 Å (6 O)", "Bader_charge_e": 0.58}], "trapped_electrons": {"of_the_highest_filled_level": "In with 4 O has 24% (and gains 0.66 e), In with 6 O has 16% (and gains 0.44 e)", "closest_of_those_metals": "In–In at 2.69 Å, against 3.07 in the perfect film"}, "from_the_chosen_site_Å": 2.57, "film's_change": {"furthest_move": "O by 2.47 Å", "move_over_0.5_Å": "3 O", "bonds_broken": "1 In–O and 1 Ga–O", "bonds_made": "1 In–O and 2 Ga–O"}, "atoms_within_3.5_Å_xyz": "H 0.00 0.00 0.00; O -0.82 -0.39 -0.35; Ga -1.92 -0.29 1.33; O 0.60 0.83 2.19; O 1.94 1.46 0.05; O 1.25 -1.49 -1.67; O -0.40 1.54 -2.06; Ga 0.64 0.03 -2.53; O -2.03 1.52 0.67; In -0.50 -2.56 -0.52; O -0.85 -1.96 1.64; Ga -2.15 1.47 -1.22; In 0.42 2.65 1.12; O 2.18 -1.41 1.40; Ga 2.42 0.48 1.63; Ga 0.89 -2.28 2.36; O -1.98 -2.05 -1.98", "H's_wavenumbers_cm⁻¹": [3622, 918, 814], "trapped_electrons'_Kohn–Sham_level_eV": {"r²SCAN": -0.71, "HSE06": -1.34, "DD-PBE0": -2.26, "HISS": -1.92, "HSE06, relaxed": -1.44}, "formation_energy_eV": {"r²SCAN": 1.27, "HSE06": 1.11, "DD-PBE0": 0.72, "HISS": 1.0, "HSE06, relaxed": 1.07}, "of_which_the_images'_correction_in_r²SCAN_eV": 0.07, "to_add_for_a_free_energy_eV": {"for its H, against 0.05 bar of H₂": {"100 °C": 0.45}}, "relaxed_at_+1,_in_r²SCAN_at_the_lower_cutoff": {"over_the_form_given_at_+1_eV": -0.26, "film's_furthest_atom_from_its_first_place_Å": 0.72}}], "level_(+1/−1)_from_the_conduction_edge_eV": {"r²SCAN": 0.94, "HSE06": 0.77, "DD-PBE0": 0.36, "HISS": 0.52, "HSE06, relaxed": 0.74}, "that_level_with_each_form_at_−1_eV": {"searched as H⁻ on metal": {"r²SCAN": 1.08, "HSE06": 0.92, "DD-PBE0": 0.48, "HISS": 0.55, "HSE06, relaxed": 0.88}, "searched as a hydroxyl beside two trapped electrons": {"r²SCAN": 0.94, "HSE06": 0.77, "DD-PBE0": 0.36, "HISS": 0.52, "HSE06, relaxed": 0.74}}, "stable_charge_at_the_conduction_edge,_before_any_hop": {"r²SCAN": "+1", "HSE06": "+1", "DD-PBE0": "+1", "HISS": "+1", "HSE06, relaxed": "+1"}, "those_methods_agree_on_it": true, "notes": ["In the second form at −1, the film doesn't go back once the defect is undone, but in r²SCAN stays 2.58 eV over where it began."], "note_on_the_runs": "A run of rough relaxations has up to four, with the time of all and the steps of the longest.", "run_times": ["rough r²SCAN relaxations of a search, in our DFT code, 30 runs (180 to 181 atoms): 49 to 368 s each on 8 vCPUs (AMD EPYC).", "relaxations with a learned potential, and not DFT, 2 runs (181 atoms): 7 to 8 s each on one shared H100.", "rough r²SCAN relaxations of a search, in our DFT code, 29 runs (180 to 181 atoms): 123 to 2,849 s each on 4 vCPUs (AMD EPYC, Intel Xeon).", "r²SCAN relaxation and single point, in our DFT code, 6 runs (180 to 181 atoms): 154 to 703 s each on 8 vCPUs (AMD EPYC, Intel Xeon).", "single points in HSE06, DD-PBE0, HISS, with the search for lower states, in our DFT code, 3 runs (181 atoms): 721 to 3,617 s each on 16 vCPUs (AMD EPYC, Intel Xeon).", "HSE06 relaxation and single point, in our DFT code, 4 runs (181 atoms): 444 to 1,255 s each on 16 vCPUs (AMD EPYC, Intel Xeon).", "r²SCAN force constants by finite differences, in our DFT code, 3 runs (181 atoms): 420 to 1,347 s each on 8 vCPUs (AMD EPYC, Intel Xeon).", "single points in HSE06, DD-PBE0, HISS, with the search for lower states, in our DFT code (181 atoms): 43 s on one H100.", "the molecule H₂ in each method, in our DFT code (2 atoms): 43 s on one H200.", "single points in HSE06, DD-PBE0, HISS, with the search for lower states, in our DFT code (180 atoms): 37 s on one H200.", "HSE06 relaxation and single point, in our DFT code (180 atoms): 19 s on one H200.", "single points in r²SCAN, HSE06, DD-PBE0, HISS, with the search for lower states, in our DFT code (180 atoms): 122 s on one H200.", "single points in HSE06, with the search for lower states, in our DFT code (180 atoms): 35 s on one H200."]}